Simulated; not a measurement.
{"formula": "BaSrZrS4", "space_group": "I4mm", "property": "Raman spectrum", "method": {"name": "harmonic modes at Γ, from force constants by displacements in r²SCAN+rVV10, and Born charges and Raman tensors by perturbation theory in r²SCAN, with Placzek's formula for a powder's areas at 532 nm and 300 K, off resonance", "program": "The DFT code, with our own scripts for the modes, their symmetries and their areas", "known_error": "In our tests on 40 insulators, half of 110 measured Raman lines were met within 1.4%, and nine in ten within 7%; none of those crystals had an imaginary mode at Γ."}, "notes": ["Strongest means of largest area. Widths aren't calculated, and a narrow line may stand taller.", "A mode whose frequency is imaginary or zero has no Raman strength.", "Only a few kinds of bond are examined in naming a mode's motion, so it may also stretch others.", "A negative frequency is an imaginary one.", "Stability away from Γ wasn't calculated."], "caution": "Some of these results are doubtful; see the notes after them.", "structure": {"cell": {"a": 4.936, "c": 15.425}, "sites": [["Ba", "2a", 0, 0, 0], ["Sr", "2a", 0, 0, 0.2826], ["Zr", "2a", 0, 0, 0.6416], ["S", "2a", 0, 0, 0.4734], ["S", "2a", 0, 0, 0.8065], ["S", "4b", 0, 0.5, 0.1445]], "relaxed_in": "r²SCAN+rVV10", "starting_structure": "a calculated one from the Alexandria database"}, "values": {"lines_allowed_by_symmetry": 12, "strongest_line_cm-1": null, "strongest_line_percent_of_area": null, "strongest_line_efficiency_1e-9_per_cm_per_sr": null, "total_efficiency_1e-9_per_cm_per_sr": null, "lines": [{"frequency_cm-1": -36, "symmetry": "E", "area_percent_of_strongest": null, "kinetic_energy_and_motion": "S 55%, Sr 43%"}, {"frequency_cm-1": 58, "symmetry": "E", "area_percent_of_strongest": null, "kinetic_energy_and_motion": "Ba 54%, Sr 24%, S 20%"}, {"frequency_cm-1": 90, "symmetry": "E", "area_percent_of_strongest": null, "kinetic_energy_and_motion": "Zr 63%, S 23%"}, {"frequency_cm-1": 109, "symmetry": "E", "area_percent_of_strongest": null, "kinetic_energy_and_motion": "S 87%"}, {"frequency_cm-1": 129, "symmetry": "A1", "area_percent_of_strongest": null, "kinetic_energy_and_motion": "Sr 62%, Ba 38%"}, {"frequency_cm-1": 131, "symmetry": "E", "area_percent_of_strongest": null, "kinetic_energy_and_motion": "S 97%"}, {"frequency_cm-1": 133, "symmetry": "A1", "area_percent_of_strongest": null, "kinetic_energy_and_motion": "Zr 31%, Ba 30%, S 22%"}, {"frequency_cm-1": 136, "symmetry": "B1", "area_percent_of_strongest": null, "kinetic_energy_and_motion": "S 100%"}, {"frequency_cm-1": 161, "symmetry": "A1", "area_percent_of_strongest": null, "kinetic_energy_and_motion": "S 55%, Zr 44%"}, {"frequency_cm-1": 272, "symmetry": "A1", "area_percent_of_strongest": null, "kinetic_energy_and_motion": "S 95%; stretches Zr–S"}, {"frequency_cm-1": 333, "symmetry": "A1", "area_percent_of_strongest": null, "kinetic_energy_and_motion": "S 99%; stretches Zr–S"}, {"frequency_cm-1": 383, "symmetry": "E", "area_percent_of_strongest": null, "kinetic_energy_and_motion": "S 90%; stretches Zr–S"}], "optical_modes_by_where_symmetry_allows_them": {"Raman": "B1", "Raman and infrared": "5A1 + 6E"}, "mean_electronic_permittivity": 6.47}, "ground_state": {"method": "r²SCAN+rVV10", "program": "dft", "energy_above_hull_meV_per_atom": 84, "magnetic_order": "none"}, "notes_on_the_results": {"notes": ["By the unsettled areas, the line of largest area above 50 cm⁻¹, at 333 cm⁻¹ and of symmetry A1, has an efficiency of 618 × 10⁻⁹ per cm and steradian, and 72% of the area of all the transverse lines above 50 cm⁻¹. Together, they have 858 × 10⁻⁹ per cm and steradian.", "No strongest line or area counts as a value, since the structure is unstable as calculated.", "In the vibration at 333 cm⁻¹, with the largest move of an atom taken as 0.1 Å, the first-order changes of length include 0.00 to +0.11 Å for Zr–S (2.47 to 2.59 Å long, and changing most at 2.54), −0.05 to +0.01 Å for Sr–S (2.94 to 3.51 Å long, and changing most at 2.94) and −0.10 to +0.01 Å for Ba–S (2.99 to 3.51 Å long, and changing most at 2.99).", "For the three strongest lines by the unsettled areas, the sites with at least 15% of the kinetic energy are: S2 (75%) and S1 (24%) in the A1 line at 333 cm⁻¹; Ba (54%) and Sr (24%) in the E line at 58 cm⁻¹; Sr (62%) and Ba (38%) in the A1 line at 129 cm⁻¹. An element's sites are numbered in the structure's order.", "With a least direct gap of only 1.02 eV in r²SCAN+rVV10, the Raman strengths are rough, and in our test a gap of 1.2 eV gave ZnO the wrong strongest line. They grow fast as a gap narrows, so any error in the gap shows in them, and a laser of 2.33 eV that is near the real gap, or above it, gives other strengths, by resonance.", "An imaginary frequency means that in r²SCAN+rVV10 the crystal would distort along that vibration. Moving the atoms along the vibration at 36i cm⁻¹ would lower the space group to Cm, or further, depending on how its components are combined.", "Polar modes are given at their transverse frequencies, with only the Raman area that is scattered within about 15 cm⁻¹ of those. Their longitudinal and oblique waves scatter at other frequencies, up to 455 cm⁻¹, and are left out of the lines, the total and the shares.", "The remaining notes are on the crystal's structure and ground state.", "At its size, the gap in r²SCAN+rVV10 is typically 20 to 40% too narrow, by our tests, and can be under half the real one."]}, "run_times": {"this_property": ["r²SCAN+rVV10 finite-difference Γ-point phonons with their ground state, 2 runs (7 atoms): 60 s (512 k-points) and 2.4 min (147 k-points) on 16 vCPUs.", "r²SCAN DFPT permittivity and Born charges with their ground state (7 atoms, 147 k-points, 1,176-point k-mesh for the density and further k-points of its own for the field's response): 23 s on 16 vCPUs (AMD EPYC).", "r²SCAN DFPT Raman tensors and χ⁽²⁾ with their ground state (7 atoms, 5×5×5 k-mesh, 10×10×10 k-mesh for the density and further k-points of its own for the field's response): 2.8 min on 16 vCPUs (Intel Xeon).", "Together these used 1.7 vCPU-hours."]}}